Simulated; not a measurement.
{"material": "amorphous SiO₂/largely crystalline HfO₂ with an oxide layer of 50% Dy and 50% Mg", "family": "dipole layers between amorphous silica and largely crystalline hafnia", "design": {"dopant": "Mg", "codopant": "Dy", "share": 50}, "added_cations_1e14_per_cm2": {"Dy": 3.63, "Mg": 3.63}, "method": "Learned potentials made this structure. NEP89 quenched the two films, and PET-MAD relaxed them, and then, with every mass set to 25 u, melted the middle of the stack at 5000 K, held it at 3200 K for 4.5 ps, cooled it to 1400 K in 9 ps and then to 100 K, and relaxed it. r²SCAN in our DFT code at 500 eV (PAW, Γ point, dipole correction) then relaxed it for up to 12 steps, towards 0.12 eV/Å. Atoms tagged 0 stayed where the potentials put them, and those tagged 2 moved as one body. The undoped stacks' and crystalline oxides' values were calculated beforehand in our DFT code, with the same PAW files. A threshold shift is the vacuum step of a blank, which is the same stack with a layer of HfO₂, less this stack's. The learned potential is poor for open 4f shells, so it melted Y in place of Dy, and only the DFT relaxation tells the two apart. There Dy is trivalent, with its 4f electrons held in the core, so their levels are left out of the gap.", "check_against_measurements": "This method missed its check: for six elements, differences between mean shifts were 0.32 V off, where 0.25 was allowed and predicting no change gives 0.44. That supports a large change's direction, and not its size. The other quantities are unchecked. Measured with Dy alone, in other stacks: about −0.25 V from a 1 nm cap, of which an unknown share reached the interface (Van Elshocht et al., Journal of Vacuum Science and Technology B 27, 209, 2009).", "limits": "There is no silicon channel, gate metal or fixed charge, and the layer was put at the interface by hand. The potentials have no explicit long-range electrostatics. PET-MAD's energies favour large dipoles more than r²SCAN's do, so it probably exaggerates differences between layers. The slab's free faces can set its gap. The melt's height is fixed by an assumed volume for each oxide, which the added thickness mostly repeats.", "note": "This is one small glass. Its step scatters from glass to glass by 0.6 to 1.2 V, depending on the layer, so only the mean of many is a prediction. A state's shares are as our DFT code divides it among the atoms, and another division would give other shares.", "caution": "Some of these results are doubtful; see the notes after them.", "zero_of_the_shifts": "The blank only adds HfO₂ to HfO₂, which should shift nothing, yet its vacuum step lies 0.26 ± 0.05 V from that of the stack with no layer, for an unknown cause. So the zero of these shifts is unsure by about that much, and those from the blank were mostly more negative than the measured ones.", "threshold_shift_of_all_cells_V": {"mean": -0.388, "standard_error": 0.078, "cells": 128, "mean_from_the_stack_with_no_layer": -0.124}, "r2SCAN": {"vacuum_step_hafnia_less_silica_eV": -0.815, "slab_gap_eV": 4.069, "highest_filled_state_shares": {"O": 0.95, "Si": 0.03, "Hf": 0.02, "Dy": 0.0, "Mg": 0.01}, "lowest_empty_state_shares": {"O": 0.41, "Si": 0.0, "Hf": 0.59, "Dy": 0.0, "Mg": 0.0}, "threshold_shift_V": -0.807, "largest_force_left_eV_per_angstrom": 0.086, "dopants": {"Dy": {"effective_coordination_number": 4.81, "oxygen_bond_angstrom": 2.27, "share_of_its_oxygens_on_Si": 0.21, "share_of_its_oxygens_on_Hf": 0.84}, "Mg": {"effective_coordination_number": 4.18, "oxygen_bond_angstrom": 2.015, "share_of_its_oxygens_on_Si": 0.53, "share_of_its_oxygens_on_Hf": 0.47}}, "Si_O_Si_bridges": 42, "oxygens_on_one_Si": 11, "O_O_bonds": 0}, "structure_from_the_learned_potentials": {"cell_angstrom": [10.5, 10.5, 29.0], "elements": "O Si O Si O O O Si Si Si Si O O O O O O O Si O O O O O O O O Si Si O O O Si Si Si Si O O O O O Si O Si Si O O Si O O O Si Si Si O O Si O O O O O O O O O O Si Si O O Si O O O O Hf O Hf O Hf O O O O O O O Hf O O O O Hf O Hf Hf Hf Hf Hf O O O O O O O O Hf Hf O O O O O O O O Hf Hf O O Hf O Hf O O Hf O Hf O Hf O O Hf O Hf O Hf Hf O Hf O O O O Dy O O O Mg Dy O O Mg Mg Mg Dy O O Dy O", "tags": "111000110111011110001100110111010010110011110001111000000001000001000001122112111111121221121221221122221211112111222112122222222112112122121122111111111111111111", "positions_angstrom": [[8.179, 6.885, 19.161], [1.975, 5.049, 11.537], [6.226, 2.884, 9.619], [8.991, 2.382, 6.575], [5.299, 9.043, 7.474], [9.316, 6.219, 5.489], [8.925, 3.533, 11.654], [8.694, 1.957, 11.946], [4.609, 7.704, 8.057], [0.009, 8.937, 14.131], [3.748, 0.971, 12.301], [1.643, 10.486, 10.591], [9.418, 9.768, 7.836], [10.242, 1.378, 12.161], [6.986, 5.432, 9.866], [4.892, 6.934, 12.214], [4.432, 5.118, 9.941], [3.86, 3.095, 8.362], [1.38, 1.75, 6.934], [6.755, 5.609, 5.481], [2.498, 6.632, 11.044], [4.488, 7.719, 9.661], [10.026, 8.776, 5.488], [5.055, 3.831, 6.222], [4.69, 1.904, 13.212], [8.191, 1.358, 10.5], [8.08, 2.36, 7.929], [4.179, 6.69, 10.864], [9.446, 5.04, 11.61], [5.921, 4.156, 11.956], [10.437, 7.407, 7.687], [4.247, 9.983, 12.064], [5.292, 5.45, 6.155], [2.692, 6.386, 6.506], [2.69, 0.933, 9.663], [8.342, 5.941, 9.115], [9.62, 10.069, 14.874], [9.565, 5.486, 10.043], [0.071, 2.704, 6.847], [8.96, 0.892, 5.87], [2.024, 4.294, 10.062], [1.0, 0.409, 12.08], [0.491, 5.188, 12.11], [8.204, 6.98, 13.711], [9.948, 10.167, 6.338], [8.339, 5.241, 7.674], [8.464, 3.611, 5.656], [7.311, 1.709, 9.199], [7.217, 8.156, 13.445], [9.783, 7.507, 13.992], [3.399, 1.784, 10.849], [4.161, 2.634, 6.84], [5.199, 0.071, 7.989], [8.218, 5.172, 6.055], [0.951, 0.298, 6.336], [2.693, 2.35, 6.168], [10.4, 7.28, 6.056], [2.547, 5.174, 7.599], [3.906, 0.121, 8.967], [10.365, 8.525, 10.034], [8.208, 7.57, 8.955], [5.4, 6.366, 7.522], [3.919, 6.022, 5.472], [6.625, 0.3, 8.697], [1.715, 1.569, 8.497], [2.988, 4.523, 12.623], [4.995, 1.237, 6.863], [9.597, 8.398, 8.686], [3.162, 4.442, 8.927], [3.12, 7.67, 7.4], [1.366, 6.71, 5.654], [6.018, 4.283, 10.402], [8.004, 6.096, 15.07], [1.853, 9.713, 23.524], [1.854, 6.215, 23.528], [1.349, 8.706, 14.943], [4.679, 4.534, 19.218], [1.851, 2.712, 23.525], [4.782, 9.216, 16.318], [9.603, 4.526, 17.668], [4.294, 0.74, 19.496], [3.061, 9.696, 19.789], [3.506, 3.787, 17.754], [5.518, 6.387, 19.891], [8.008, 2.256, 18.932], [4.258, 4.465, 21.515], [1.16, 5.778, 16.416], [9.507, 4.471, 21.514], [3.004, 7.964, 23.1], [5.761, 9.742, 19.946], [0.254, 9.79, 19.857], [9.511, 7.963, 21.515], [5.289, 2.695, 15.707], [3.0, 0.963, 23.097], [6.779, 0.966, 21.711], [1.966, 7.58, 16.382], [0.418, 9.713, 21.995], [5.668, 6.215, 21.999], [6.654, 8.213, 18.954], [9.991, 7.938, 19.158], [9.504, 0.97, 21.512], [1.533, 4.465, 21.71], [9.544, 9.717, 23.463], [9.542, 2.718, 23.464], [4.726, 8.076, 18.159], [9.546, 6.215, 23.47], [6.82, 8.83, 16.986], [9.835, 8.102, 17.117], [3.441, 7.723, 19.583], [8.642, 9.722, 16.786], [6.783, 4.466, 21.709], [2.949, 5.762, 19.326], [0.188, 2.722, 19.79], [5.28, 0.931, 17.699], [4.254, 0.964, 21.514], [7.105, 6.214, 23.528], [4.295, 9.716, 23.472], [1.72, 8.087, 18.318], [6.615, 2.372, 17.385], [8.25, 0.965, 23.096], [8.382, 9.58, 18.878], [4.295, 6.212, 23.468], [8.254, 7.964, 23.099], [1.538, 7.964, 21.709], [3.0, 4.462, 23.099], [7.102, 2.717, 23.526], [6.785, 7.963, 21.71], [5.664, 2.716, 21.998], [7.104, 9.714, 23.525], [9.557, 1.088, 19.371], [5.462, 9.983, 14.682], [5.666, 9.714, 21.999], [10.2, 0.584, 17.496], [3.802, 7.593, 15.723], [0.415, 2.715, 21.995], [0.214, 6.14, 19.81], [8.252, 4.465, 23.098], [1.529, 0.964, 21.708], [3.354, 1.949, 16.729], [0.417, 6.216, 21.999], [5.196, 2.665, 19.891], [9.685, 5.368, 15.89], [4.26, 7.97, 21.517], [4.292, 2.714, 23.467], [7.839, 1.233, 16.237], [3.109, 10.261, 16.721], [4.749, 3.994, 13.665], [0.558, 9.405, 12.612], [6.44, 4.306, 18.156], [7.832, 1.633, 13.223], [1.715, 10.209, 18.374], [10.137, 1.789, 15.431], [1.671, 2.335, 15.92], [2.664, 1.51, 18.597], [5.436, 8.741, 13.043], [6.304, 1.21, 14.36], [1.39, 8.376, 11.001], [1.316, 4.488, 18.512], [8.462, 5.979, 12.439], [2.201, 0.984, 12.974], [8.395, 4.64, 19.418], [9.749, 3.779, 14.898]]}, "structure_after_r2SCAN": {"cell_angstrom": [10.5, 10.5, 29.0], "elements": "O Si O Si O O O Si Si Si Si O O O O O O O Si O O O O O O O O Si Si O O O Si Si Si Si O O O O O Si O Si Si O O Si O O O Si Si Si O O Si O O O O O O O O O O Si Si O O Si O O O O Hf O Hf O Hf O O O O O O O Hf O O O O Hf O Hf Hf Hf Hf Hf O O O O O O O O Hf Hf O O O O O O O O Hf Hf O O Hf O Hf O O Hf O Hf O Hf O O Hf O Hf O Hf Hf O Hf O O O O Dy O O O Mg Dy O O Mg Mg Mg Dy O O Dy O", "tags": "111000110111011110001100110111010010110011110001111000000001000001000001122112111111121221121221221122221211112111222112122222222112112122121122111111111111111111", "positions_angstrom": [[8.493, 6.847, 18.853], [2.04, 5.051, 11.537], [6.241, 2.854, 9.625], [8.991, 2.382, 6.575], [5.299, 9.043, 7.474], [9.316, 6.219, 5.489], [9.101, 3.492, 11.511], [8.838, 1.939, 11.858], [4.609, 7.704, 8.057], [0.174, 8.822, 13.99], [3.811, 0.957, 12.255], [1.71, 10.419, 10.52], [9.418, 9.768, 7.836], [10.362, 1.322, 12.089], [6.996, 5.416, 9.852], [5.011, 6.912, 12.164], [4.462, 5.096, 9.935], [3.86, 3.095, 8.362], [1.38, 1.75, 6.934], [6.755, 5.609, 5.481], [2.58, 6.614, 11.033], [4.501, 7.713, 9.653], [10.026, 8.776, 5.488], [5.055, 3.831, 6.222], [4.694, 1.935, 13.176], [8.26, 1.32, 10.453], [8.08, 2.36, 7.929], [4.251, 6.658, 10.846], [9.538, 5.021, 11.539], [6.003, 4.133, 11.951], [10.437, 7.407, 7.687], [4.401, 10.022, 11.942], [5.292, 5.45, 6.155], [2.692, 6.386, 6.506], [2.702, 0.938, 9.648], [8.342, 5.941, 9.115], [9.848, 10.025, 14.67], [9.611, 5.494, 9.98], [0.071, 2.704, 6.847], [8.96, 0.892, 5.87], [2.039, 4.293, 10.064], [1.08, 0.307, 12.012], [0.556, 5.247, 12.075], [8.303, 6.912, 13.636], [9.948, 10.167, 6.338], [8.339, 5.241, 7.674], [8.464, 3.611, 5.656], [7.33, 1.692, 9.196], [7.364, 8.115, 13.347], [9.912, 7.396, 13.919], [3.375, 1.802, 10.839], [4.161, 2.634, 6.84], [5.199, 0.071, 7.989], [8.218, 5.172, 6.055], [0.951, 0.298, 6.336], [2.693, 2.35, 6.168], [10.4, 7.28, 6.056], [2.547, 5.174, 7.599], [3.906, 0.121, 8.967], [10.376, 8.522, 10.021], [8.208, 7.57, 8.955], [5.4, 6.366, 7.522], [3.919, 6.022, 5.472], [6.625, 0.3, 8.697], [1.715, 1.569, 8.497], [3.054, 4.521, 12.611], [4.995, 1.237, 6.863], [9.597, 8.398, 8.686], [3.162, 4.442, 8.927], [3.12, 7.67, 7.4], [1.366, 6.71, 5.654], [6.049, 4.258, 10.398], [8.14, 6.009, 14.975], [2.209, 9.692, 23.195], [2.21, 6.195, 23.2], [1.578, 8.566, 14.67], [4.997, 4.525, 18.91], [2.207, 2.692, 23.196], [5.078, 9.242, 16.096], [9.946, 4.5, 17.332], [4.575, 0.681, 19.185], [3.333, 9.672, 19.511], [3.806, 3.741, 17.476], [5.86, 6.358, 19.576], [8.331, 2.263, 18.685], [4.614, 4.445, 21.186], [1.498, 5.759, 16.113], [9.864, 4.45, 21.185], [3.36, 7.943, 22.771], [6.07, 9.721, 19.63], [0.569, 9.781, 19.534], [9.867, 7.942, 21.186], [5.529, 2.7, 15.533], [3.356, 0.943, 22.768], [7.135, 0.945, 21.383], [2.33, 7.538, 16.106], [0.774, 9.693, 21.666], [6.025, 6.194, 21.67], [6.946, 8.155, 18.676], [10.291, 7.912, 18.854], [9.861, 0.949, 21.183], [1.889, 4.445, 21.381], [9.9, 9.697, 23.134], [9.898, 2.697, 23.136], [4.984, 8.062, 17.898], [9.902, 6.194, 23.142], [7.096, 8.805, 16.729], [10.088, 8.1, 16.832], [3.696, 7.705, 19.305], [8.888, 9.734, 16.56], [7.139, 4.446, 21.38], [3.27, 5.738, 19.002], [0.527, 2.721, 19.464], [5.534, 0.796, 17.375], [4.61, 0.944, 21.186], [7.461, 6.194, 23.199], [4.651, 9.695, 23.144], [2.001, 8.055, 18.024], [6.845, 2.336, 17.246], [8.606, 0.945, 22.768], [8.677, 9.544, 18.626], [4.651, 6.192, 23.139], [8.61, 7.944, 22.77], [1.894, 7.944, 21.38], [3.357, 4.442, 22.77], [7.458, 2.696, 23.197], [7.141, 7.943, 21.382], [6.021, 2.696, 21.67], [7.46, 9.693, 23.196], [9.889, 1.097, 19.076], [5.702, 10.035, 14.464], [6.022, 9.693, 21.671], [10.472, 0.6, 17.198], [4.152, 7.602, 15.413], [0.771, 2.695, 21.667], [0.533, 6.103, 19.477], [8.608, 4.445, 22.769], [1.885, 0.944, 21.379], [3.585, 1.898, 16.446], [0.773, 6.195, 21.67], [5.56, 2.608, 19.488], [9.979, 5.399, 15.587], [4.616, 7.95, 21.189], [4.648, 2.694, 23.138], [8.08, 1.252, 16.052], [3.325, 10.225, 16.416], [4.84, 4.023, 13.668], [0.633, 9.292, 12.462], [6.758, 4.312, 17.871], [8.008, 1.673, 13.161], [1.994, 10.175, 18.07], [10.342, 1.816, 15.164], [1.874, 2.387, 15.742], [2.946, 1.471, 18.308], [5.602, 8.754, 12.894], [6.47, 1.285, 14.246], [1.466, 8.319, 10.872], [1.642, 4.443, 18.15], [8.511, 5.918, 12.352], [2.276, 0.838, 12.942], [8.765, 4.629, 19.102], [10.03, 3.822, 14.572]]}, "notes_on_the_results": {"known_limit": "Where our DFT code holds a lanthanide's 4f shell in the core, it uses pslibrary's PAW files with an added f projector. That projector was set by agreement with VASP, so a repeat in VASP isn't wholly independent. "}, "run_times": ["melt and quench of 2 cells with the learned potential PET-MAD, 64 runs (162 atoms): 2,444 to 7,464 s each on 4 vCPUs (AMD EPYC, Intel Xeon).", "r²SCAN relaxation in our DFT code, 128 runs (162 atoms): 111 to 1,557 s each on 16 vCPUs (AMD EPYC, Intel Xeon).", "HSE06 single point in our DFT code, 4 runs (162 atoms): 434 to 1,188 s each on 16 vCPUs (AMD EPYC, Intel Xeon)."]}